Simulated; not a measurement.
{"formula": "LiRh3", "space_group": "Imm2", "property": "phonon-limited electrical resistivity", "method": {"name": "Harmonic phonons and their coupling to the electrons by linear response in r²SCAN, without spin–orbit coupling, and then the Boltzmann equation, whose result our own script scales to the converged plasma energy", "program": "dft", "known_error": "In our tests it gave 0.35 to 1.6 times the measured resistivities of 37 compounds, and typically 0.85 times."}, "notes": ["The mesh of phonons stands for a supercell 12 Å wide. The electrons' smearing of 0.4 eV, with which the phonons were calculated, can hide a weak charge-density wave. For the sums over the Fermi surface, the phonons and their coupling were interpolated onto a much denser mesh.", "The resistivity that is given without an axis is the inverse of the conductivity's mean over directions, the mean free path is a mean too, and the plasma energy a root mean square.", "In our tests on 20 superconductors, λ in r²SCAN was typically 1.5 times the value inferred from experiment."], "caution": "Some of these results are doubtful; see the notes after them.", "structure": {"cell": {"a": 2.653, "b": 8.577, "c": 4.649}, "sites": [["Li", "2a", 0, 0, 0], ["Rh", "2b", 0, 0.5, 0.0105], ["Rh", "4d", 0, 0.2445, 0.3164]], "relaxed_in": "r²SCAN", "starting_structure": "a calculated one from the Materials Project"}, "values": {"resistivity_300K_microohm_cm": 11, "resistivity_by_axis_300K_microohm_cm": {"a": 7.5, "b": 19, "c": 12}, "resistivity_rise_300K_percent_per_K": 0.37, "resistivity_77K_microohm_cm": 1.5, "resistivity_of_8nm_wire_along_best_of_three_axes_300K_microohm_cm": 10, "current_weighted_mean_free_path_300K_nm": 6.3, "drude_lifetime_300K_fs": 10, "electronic_thermal_conductivity_by_wiedemann_franz_300K_W_per_m_K": 66, "plasma_energy_eV": 6.6, "plasma_energy_by_axis_eV": {"a": 8.2, "b": 5.0, "c": 6.3}, "root_mean_square_fermi_speed_1e6_m_per_s": 0.52, "states_of_both_spins_at_fermi_level_per_eV_per_atom": 0.81, "electron_phonon_coupling_lambda": 0.41, "transport_electron_phonon_coupling": 0.45, "phonon_energy_below_which_half_of_the_transport_coupling_lies_meV": 20, "phonon_energy_below_which_half_of_the_resistivity_at_77K_lies_meV": 17}, "ground_state": {"method": "r²SCAN", "program": "dft", "energy_above_hull_meV_per_atom": 0, "magnetic_order": "none"}, "notes_on_the_results": {"notes": ["In μΩ cm, the resistivity is 1207 times the transport coupling, λ_tr, over the square of the plasma energy in eV, times 0.95 for how fully 300 K excites the phonons, and times 0.96 for the rest: the current favours the states that scatter least, and the bands change within kT of the Fermi level. The rise with temperature and the value at 77 K are by Ziman's formula, which at 77 K lay 10 to 80% above the full Boltzmann equation in our tests.", "The wire is a square one along a, the best of three directions at right angles, whose walls scatter every electron diffusely. Wires in other directions may differ: in our two tests on cubic metals, they gave up to 7% more in NiAl, and about twice as much in ReO₃.", "The mean free path isn't scaled to the converged plasma energy, and its convergence with the mesh for the Fermi surface wasn't checked. With an eighth of the points on the mesh for the Fermi surface, the resistivity comes out within 1%, and the wire's differs by under 1%. The full mesh's density of states is within 3% of the converged one. The phonons' own mesh wasn't refined. At q = (0, 0.5, 0.5) and q = (0.5, 0, 0.5) in the reciprocal axes of the cell that is given, where a distortion would double the primitive cell, the phonons are merely interpolated, so an instability there could be missed.", "The remaining notes are on the crystal's structure and ground state.", "Learned potentials relaxed some other structures of this formula and put them higher, and DFT didn't calculate them, so one may still be lower."]}, "run_times": {"this_property": ["r²SCAN single point (4 atoms, 192 k-points): 6 s on 4 vCPUs (AMD EPYC).", "r²SCAN relaxation (4 atoms, 768 k-points, 4 steps): 15 s on 4 vCPUs (AMD EPYC).", "r²SCAN relaxation (4 atoms, 4,096 k-points, 4 steps): 15 s on 16 vCPUs (AMD EPYC).", "r²SCAN DFPT electron–phonon coupling with its ground state, Boltzmann resistivity and Eliashberg equations (4 atoms, 972 k-points, 36-point q-mesh, 18,432-point fine k- and q-mesh): 12 min on 60 vCPUs (Intel Xeon).", "Together these used 12 vCPU-hours."]}}